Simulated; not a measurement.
{"formula": "La3Pt2", "space_group": "R-3", "property": "Bader charges", "method": {"name": "r²SCAN, with Bader's analysis of the density", "program": "our DFT code", "known_error": "In our tests on over 100 crystals, our DFT code's and VASP's mean charges of an element differed by 0.01 e in the median, and by about 0.3 e at most, in perchlorates, where our DFT code's match a calculation with all the electrons."}, "notes": ["Sites are numbered by element in the order of the structure's list, and are given only where an element's atoms differ by 0.05 e or more.", "A Bader charge is not an oxidation state: in a salt it's usually smaller, and in an alloy it also counts how the atoms share the space.", "Our own script averages the atoms' charges, and gives any maximum of the density on a bond between two like atoms of a non-metal or metalloid to those atoms.", "Electrons between the atoms, as in an electride, count as an atom's unless the density has a maximum there.", "The values leave out spin–orbit coupling."], "structure": {"cell": {"a": 9.126, "c": 17.44}, "sites": [["La", "3a", 0, 0, 0], ["La", "6c", 0, 0, 0.1988], ["La", "18f", 0.0143, 0.2627, 0.5913], ["Pt", "18f", 0.0171, 0.6141, 0.5716]], "relaxed_in": "r²SCAN", "starting_structure": "a calculated one from the Materials Project"}, "values": {"mean_charges_e": {"La": 1.25, "Pt": -1.87}, "charges_of_unlike_sites_e": {"La1": 1.25, "La2": 1.29, "La3": 1.23}, "mean_basin_volumes_Å3": {"La": 25.4, "Pt": 31.7}}, "ground_state": {"method": "r²SCAN", "program": "our DFT code", "energy_above_hull_meV_per_atom": 11, "magnetic_order": "none"}, "run_times": {"this_property": ["Our DFT code, r²SCAN single point with Bader charges (15 atoms, 256 k-points): 25 s on 16 vCPUs (AMD EPYC)."]}}